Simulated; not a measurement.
{"formula": "Pt6Cu3Al", "space_group": "P2_1/m", "property": "Bader charges", "method": {"name": "r²SCAN, with Bader's analysis of the density", "program": "our DFT code", "known_error": "In our tests on over 100 crystals, our DFT code's and VASP's mean charges of an element differed by 0.01 e in the median, and by about 0.3 e at most, in perchlorates, where our DFT code's match a calculation with all the electrons."}, "notes": ["Sites are numbered by element in the order of the structure's list, and are given only where an element's atoms differ by 0.05 e or more.", "A Bader charge is not an oxidation state: in a salt it's usually smaller, and in an alloy it also counts how the atoms share the space.", "Our own script averages the atoms' charges, and gives any maximum of the density on a bond between two like atoms of a non-metal or metalloid to those atoms.", "Electrons between the atoms, as in an electride, count as an atom's unless the density has a maximum there.", "The values leave out spin–orbit coupling."], "values": {"mean_charges_e": {"Pt": -0.57, "Cu": 0.4, "Al": 2.23}, "charges_of_unlike_sites_e": {"Pt1": -0.36, "Pt2": -0.78, "Pt3": -0.38, "Pt4": -0.46, "Pt5": -0.94, "Pt6": -0.48}, "mean_basin_volumes_Å3": {"Pt": 17.5, "Cu": 10.3, "Al": 4.7}}, "structure": {"cell": {"a": 8.281, "b": 3.907, "c": 8.694, "beta": 93.99}, "sites": [["Pt", "2e", 0.0426, 0.25, 0.4], ["Pt", "2e", 0.2481, 0.25, 0.9952], ["Pt", "2e", 0.3418, 0.25, 0.2999], ["Pt", "2e", 0.4479, 0.25, 0.6017], ["Pt", "2e", 0.6415, 0.25, 0.1903], ["Pt", "2e", 0.8646, 0.25, 0.8058], ["Cu", "2e", 0.1547, 0.25, 0.6969], ["Cu", "2e", 0.7522, 0.25, 0.4982], ["Cu", "2e", 0.9463, 0.25, 0.1029], ["Al", "2e", 0.5635, 0.25, 0.8894]], "relaxed_in": "r²SCAN", "starting_structure": "a calculated one from the Alexandria database"}, "ground_state": {"method": "r²SCAN", "program": "our DFT code", "energy_above_hull_meV_per_atom": 38, "magnetic_order": "none"}, "run_times": {"this_property": ["Our DFT code, r²SCAN single point with Bader charges (20 atoms, 330 k-points): 82 s on 16 vCPUs (Intel Xeon)."]}}